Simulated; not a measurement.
{"material": "amorphous Zn₀.₈Mg₀.₂O₁ on GaN", "family": "amorphous insulators on GaN and silicon carbide", "design": {"channel": "GaN", "host": "Zn", "guest": "Mg", "share": 0.2, "nitrogen": 0}, "what": "one periodic stack of amorphous Zn₀.₈Mg₀.₂O₁ and GaN(0001), with two interfaces", "formula": "Ga120Mg15Zn60H18N120O84", "method": "Quenched from the melt with the learned potential PET-MAD, and partly relaxed in r²SCAN with the channel's inner planes held. The barriers use this stack's line-up, HSE06 edges for the channel, and dielectric-dependent PBE0 edges for the vibrating glass. The channel is two mirrored halves, whose backs are capped with hydrogen and face each other across a gap.", "check_against_measurements": {"summary": "Barriers for holes were compared with 18 photoemission values from three groups, mostly of simple oxides on GaN. A change of insulator within one group's values was 0.63 eV off, against 1.03 eV for predicting no change, but among the metal oxides alone it was hardly better than predicting no change. Barriers for electrons failed the same check (1.6 eV off, no better than no change), and oxynitrides, the interface's own dipole and the other properties are unchecked.", "properties": {"barrier for holes": {"bar": "missed, with an error in a change of 0.63 eV, where 0.5 was allowed and predicting no change gives 1.03", "least_change_taken_as_resolved": "0.65 eV"}}, "failed": {"barrier for electrons": "an error in a change of 1.63 eV, against a bar of 0.50 and 1.60 for predicting no change"}}, "known_limit": "Against 12 measured cases on GaN and SiC, ten of this method's conduction edges were within about 0.8 eV, as often high as low. MgO's was about 3 eV too low, and that of an oxide of Al and Ti 1.5 eV too high. So a change in the barrier for electrons between insulators was no better than predicting none.", "caveats": ["By our own rule, a cell is partly crystallised if its cations' strongest Bragg peak is over half a perfect crystal's. Glassy ones have 0.15 to 0.4 of it, and some lie between.", "The hybrid's gaps of these glasses can miss those of real films by about 2 eV either way. Silica's is 9.9 eV against a measured 8.9 (Afanas'ev and Stesmans, 2000), and MgO's barriers on GaN are 2.3 eV for holes and 0.1 for electrons, against a measured 1.2 and 2.8 (Supardan and colleagues, 2019)."], "against_photoemission": "This very pair wasn't compared. In the check's ZnO on GaN, the barrier for holes is 0.71 eV below one group's measured value. This design may miss by another amount.", "quench_ps": 14.4, "partly_crystallised": false, "strongest_bragg_peak_of_the_cations": 0.301, "barriers_ev": {"electrons": -0.327, "holes": 0.473}, "r2scan_gap_at_one_k_point_ev": 1.882, "largest_force_left_ev_angstrom": 0.153, "structure_from_learned_potential": {"lattice_angstrom": [[9.567, 5.524, 0.0], [-9.567, 5.524, 0.0], [0.0, 0.0, 49.018]], "sites_fractional": [["Ga", 0.0012, 0.5029, 0.5715], ["Ga", 0.1622, 0.8343, 0.5724], ["Ga", 0.996, 0.0012, 0.5743], ["Ga", 0.1667, 0.3326, 0.5724], ["Ga", 0.3305, 0.6669, 0.5714], ["Ga", 0.3326, 0.1657, 0.5732], ["Ga", 0.4984, 0.4982, 0.5714], ["Ga", 0.6612, 0.8308, 0.5721], ["Ga", 0.4949, 0.9962, 0.5722], ["Ga", 0.668, 0.3335, 0.5724], ["Ga", 0.8305, 0.6693, 0.5723], ["Ga", 0.8291, 0.1654, 0.5729], ["N", 0.1652, 0.6692, 0.5588], ["N", 0.3301, 0.9996, 0.5593], ["N", 0.1645, 0.1645, 0.5602], ["N", 0.3311, 0.4992, 0.5591], ["N", 0.497, 0.832, 0.5585], ["N", 0.4996, 0.331, 0.5595], ["N", 0.6638, 0.6659, 0.5588], ["N", 0.8305, 0.9997, 0.5601], ["N", 0.6639, 0.1651, 0.5596], ["N", 0.8329, 0.502, 0.5595], ["N", 0.9964, 0.8364, 0.5597], ["N", 0.9979, 0.3321, 0.56], ["Ga", 0.1667, 0.6674, 0.5192], ["Ga", 0.333, 0.0, 0.5196], ["Ga", 0.1663, 0.1659, 0.5199], ["Ga", 0.333, 0.4999, 0.5193], ["Ga", 0.4999, 0.8333, 0.5191], ["Ga", 0.4999, 0.3326, 0.5195], ["Ga", 0.6665, 0.6667, 0.5192], ["Ga", 0.8334, 1.0, 0.5199], ["Ga", 0.6664, 0.1663, 0.5196], ["Ga", 0.8331, 0.5004, 0.5195], ["Ga", 0.9996, 0.8341, 0.5197], ["Ga", 0.9997, 0.3329, 0.5197], ["N", 0.0, 0.5, 0.5064], ["N", 0.1667, 0.8333, 0.5064], ["N", 0.0, 0.0, 0.5064], ["N", 0.1667, 0.3333, 0.5064], ["N", 0.3333, 0.6667, 0.5064], ["N", 0.3333, 0.1667, 0.5064], ["N", 0.5, 0.5, 0.5064], ["N", 0.6667, 0.8333, 0.5064], ["N", 0.5, 0.0, 0.5064], ["N", 0.6667, 0.3333, 0.5064], ["N", 0.8333, 0.6667, 0.5064], ["N", 0.8333, 0.1667, 0.5064], ["Ga", 0.0, 0.5, 0.4664], ["Ga", 0.1667, 0.8333, 0.4664], ["Ga", 0.0, 0.0, 0.4664], ["Ga", 0.1667, 0.3333, 0.4664], ["Ga", 0.3333, 0.6667, 0.4664], ["Ga", 0.3333, 0.1667, 0.4664], ["Ga", 0.5, 0.5, 0.4664], ["Ga", 0.6667, 0.8333, 0.4664], ["Ga", 0.5, 0.0, 0.4664], ["Ga", 0.6667, 0.3333, 0.4664], ["Ga", 0.8333, 0.6667, 0.4664], ["Ga", 0.8333, 0.1667, 0.4664], ["N", 0.1667, 0.6667, 0.4534], ["N", 0.3333, 1.0, 0.4534], ["N", 0.1667, 0.1667, 0.4534], ["N", 0.3333, 0.5, 0.4534], ["N", 0.5, 0.8333, 0.4534], ["N", 0.5, 0.3333, 0.4534], ["N", 0.6667, 0.6667, 0.4534], ["N", 0.8333, 1.0, 0.4534], ["N", 0.6667, 0.1667, 0.4534], ["N", 0.8333, 0.5, 0.4534], ["N", 0.0, 0.8333, 0.4534], ["N", 1.0, 0.3333, 0.4534], ["Ga", 0.1667, 0.6667, 0.4134], ["Ga", 0.3333, 1.0, 0.4134], ["Ga", 0.1667, 0.1667, 0.4134], ["Ga", 0.3333, 0.5, 0.4134], ["Ga", 0.5, 0.8333, 0.4134], ["Ga", 0.5, 0.3333, 0.4134], ["Ga", 0.6667, 0.6667, 0.4134], ["Ga", 0.8333, 1.0, 0.4134], ["Ga", 0.6667, 0.1667, 0.4134], ["Ga", 0.8333, 0.5, 0.4134], ["Ga", 0.0, 0.8333, 0.4134], ["Ga", 1.0, 0.3333, 0.4134], ["N", 0.0, 0.5, 0.4004], ["N", 0.1667, 0.8333, 0.4004], ["N", 0.0, 0.0, 0.4004], ["N", 0.1667, 0.3333, 0.4004], ["N", 0.3333, 0.6667, 0.4004], ["N", 0.3333, 0.1667, 0.4004], ["N", 0.5, 0.5, 0.4004], ["N", 0.6667, 0.8333, 0.4004], ["N", 0.5, 0.0, 0.4004], ["N", 0.6667, 0.3333, 0.4004], ["N", 0.8333, 0.6667, 0.4004], ["N", 0.8333, 0.1667, 0.4004], ["Ga", 0.0, 0.5, 0.3605], ["Ga", 0.1667, 0.8333, 0.3605], ["Ga", 0.0, 0.0, 0.3605], ["Ga", 0.1667, 0.3333, 0.3605], ["Ga", 0.3333, 0.6667, 0.3605], ["Ga", 0.3333, 0.1667, 0.3605], ["Ga", 0.5, 0.5, 0.3605], ["Ga", 0.6667, 0.8333, 0.3605], ["Ga", 0.5, 0.0, 0.3605], ["Ga", 0.6667, 0.3333, 0.3605], ["Ga", 0.8333, 0.6667, 0.3605], ["Ga", 0.8333, 0.1667, 0.3605], ["N", 0.1667, 0.6667, 0.3474], ["N", 0.3333, 1.0, 0.3474], ["N", 0.1667, 0.1667, 0.3474], ["N", 0.3333, 0.5, 0.3474], ["N", 0.5, 0.8333, 0.3474], ["N", 0.5, 0.3333, 0.3474], ["N", 0.6667, 0.6667, 0.3474], ["N", 0.8333, 1.0, 0.3474], ["N", 0.6667, 0.1667, 0.3474], ["N", 0.8333, 0.5, 0.3474], ["N", 0.0, 0.8333, 0.3474], ["N", 1.0, 0.3333, 0.3474], ["H", 0.3333, 1.0, 0.3266], ["H", 0.1667, 0.1667, 0.3266], ["H", 0.3333, 0.5, 0.3266], ["H", 0.5, 0.8333, 0.3266], ["H", 0.6667, 0.6667, 0.3266], ["H", 0.6667, 0.1667, 0.3266], ["H", 0.8333, 0.5, 0.3266], ["H", 0.0, 0.8333, 0.3266], ["H", 1.0, 0.3333, 0.3266], ["Ga", 0.9991, 0.4991, 0.0005], ["Ga", 0.169, 0.8376, 0.0004], ["Ga", 0.0051, 0.0027, 0.999], ["Ga", 0.1699, 0.3347, 0.0008], ["Ga", 0.3326, 0.6676, 0.0001], ["Ga", 0.3402, 0.1686, 0.002], ["Ga", 0.5044, 0.5031, 0.9992], ["Ga", 0.6692, 0.8329, 0.9992], ["Ga", 0.5024, 0.9999, 0.0004], ["Ga", 0.6688, 0.3337, 0.9985], ["Ga", 0.8373, 0.6689, 0.001], ["Ga", 0.8381, 0.1655, 0.0009], ["N", 0.1664, 0.6678, 0.0128], ["N", 0.3371, 0.9994, 0.014], ["N", 0.1703, 0.1684, 0.0133], ["N", 0.3369, 0.5027, 0.0127], ["N", 0.5019, 0.8325, 0.0126], ["N", 0.5066, 0.3386, 0.013], ["N", 0.6689, 0.6681, 0.0131], ["N", 0.836, 0.9978, 0.0128], ["N", 0.6697, 0.1678, 0.0125], ["N", 0.8331, 0.499, 0.013], ["N", 0.0031, 0.8368, 0.0134], ["N", 0.003, 0.3344, 0.0135], ["Ga", 0.1667, 0.6669, 0.0529], ["Ga", 0.3338, 0.9995, 0.0534], ["Ga", 0.1666, 0.1665, 0.053], ["Ga", 0.3342, 0.5004, 0.0528], ["Ga", 0.5006, 0.8332, 0.0527], ["Ga", 0.5017, 0.3348, 0.0529], ["Ga", 0.6667, 0.6669, 0.0528], ["Ga", 0.8338, 0.9992, 0.0527], ["Ga", 0.667, 0.1673, 0.0527], ["Ga", 0.8329, 0.4994, 0.0528], ["Ga", 0.0006, 0.8342, 0.053], ["Ga", 0.0005, 0.3336, 0.0532], ["N", 0.0, 0.5, 0.066], ["N", 0.1667, 0.8333, 0.066], ["N", 0.0, 0.0, 0.066], ["N", 0.1667, 0.3333, 0.066], ["N", 0.3333, 0.6667, 0.066], ["N", 0.3333, 0.1667, 0.066], ["N", 0.5, 0.5, 0.066], ["N", 0.6667, 0.8333, 0.066], ["N", 0.5, 0.0, 0.066], ["N", 0.6667, 0.3333, 0.066], ["N", 0.8333, 0.6667, 0.066], ["N", 0.8333, 0.1667, 0.066], ["Ga", 0.0, 0.5, 0.106], ["Ga", 0.1667, 0.8333, 0.106], ["Ga", 0.0, 0.0, 0.106], ["Ga", 0.1667, 0.3333, 0.106], ["Ga", 0.3333, 0.6667, 0.106], ["Ga", 0.3333, 0.1667, 0.106], ["Ga", 0.5, 0.5, 0.106], ["Ga", 0.6667, 0.8333, 0.106], ["Ga", 0.5, 0.0, 0.106], ["Ga", 0.6667, 0.3333, 0.106], ["Ga", 0.8333, 0.6667, 0.106], ["Ga", 0.8333, 0.1667, 0.106], ["N", 0.1667, 0.6667, 0.119], ["N", 0.3333, 1.0, 0.119], ["N", 0.1667, 0.1667, 0.119], ["N", 0.3333, 0.5, 0.119], ["N", 0.5, 0.8333, 0.119], ["N", 0.5, 0.3333, 0.119], ["N", 0.6667, 0.6667, 0.119], ["N", 0.8333, 1.0, 0.119], ["N", 0.6667, 0.1667, 0.119], ["N", 0.8333, 0.5, 0.119], ["N", 0.0, 0.8333, 0.119], ["N", 1.0, 0.3333, 0.119], ["Ga", 0.1667, 0.6667, 0.159], ["Ga", 0.3333, 1.0, 0.159], ["Ga", 0.1667, 0.1667, 0.159], ["Ga", 0.3333, 0.5, 0.159], ["Ga", 0.5, 0.8333, 0.159], ["Ga", 0.5, 0.3333, 0.159], ["Ga", 0.6667, 0.6667, 0.159], ["Ga", 0.8333, 1.0, 0.159], ["Ga", 0.6667, 0.1667, 0.159], ["Ga", 0.8333, 0.5, 0.159], ["Ga", 0.0, 0.8333, 0.159], ["Ga", 1.0, 0.3333, 0.159], ["N", 0.0, 0.5, 0.172], ["N", 0.1667, 0.8333, 0.172], ["N", 0.0, 0.0, 0.172], ["N", 0.1667, 0.3333, 0.172], ["N", 0.3333, 0.6667, 0.172], ["N", 0.3333, 0.1667, 0.172], ["N", 0.5, 0.5, 0.172], ["N", 0.6667, 0.8333, 0.172], ["N", 0.5, 0.0, 0.172], ["N", 0.6667, 0.3333, 0.172], ["N", 0.8333, 0.6667, 0.172], ["N", 0.8333, 0.1667, 0.172], ["Ga", 0.0, 0.5, 0.2119], ["Ga", 0.1667, 0.8333, 0.2119], ["Ga", 0.0, 0.0, 0.2119], ["Ga", 0.1667, 0.3333, 0.2119], ["Ga", 0.3333, 0.6667, 0.2119], ["Ga", 0.3333, 0.1667, 0.2119], ["Ga", 0.5, 0.5, 0.2119], ["Ga", 0.6667, 0.8333, 0.2119], ["Ga", 0.5, 0.0, 0.2119], ["Ga", 0.6667, 0.3333, 0.2119], ["Ga", 0.8333, 0.6667, 0.2119], ["Ga", 0.8333, 0.1667, 0.2119], ["N", 0.1667, 0.6667, 0.225], ["N", 0.3333, 1.0, 0.225], ["N", 0.1667, 0.1667, 0.225], ["N", 0.3333, 0.5, 0.225], ["N", 0.5, 0.8333, 0.225], ["N", 0.5, 0.3333, 0.225], ["N", 0.6667, 0.6667, 0.225], ["N", 0.8333, 1.0, 0.225], ["N", 0.6667, 0.1667, 0.225], ["N", 0.8333, 0.5, 0.225], ["N", 0.0, 0.8333, 0.225], ["N", 1.0, 0.3333, 0.225], ["H", 0.3333, 1.0, 0.2458], ["H", 0.1667, 0.1667, 0.2458], ["H", 0.3333, 0.5, 0.2458], ["H", 0.5, 0.8333, 0.2458], ["H", 0.6667, 0.6667, 0.2458], ["H", 0.6667, 0.1667, 0.2458], ["H", 0.8333, 0.5, 0.2458], ["H", 0.0, 0.8333, 0.2458], ["H", 1.0, 0.3333, 0.2458], ["Zn", 0.8418, 0.5181, 0.9415], ["O", 0.1828, 0.1492, 0.7255], ["Zn", 0.5254, 0.9982, 0.8965], ["Zn", 0.2988, 0.1178, 0.8888], ["O", 0.2883, 0.082, 0.7812], ["O", 0.7655, 0.4572, 0.8542], ["O", 0.6079, 0.7469, 0.7724], ["O", 0.5149, 0.4444, 0.7544], ["Zn", 0.4255, 0.454, 0.6726], ["O", 0.0228, 0.6733, 0.9212], ["O", 0.9433, 0.6241, 0.6574], ["O", 0.5799, 0.2322, 0.7573], ["O", 0.5248, 0.9691, 0.7706], ["Zn", 0.8746, 0.9002, 0.6958], ["Zn", 0.8629, 0.0503, 0.8244], ["O", 0.8238, 0.6737, 0.6103], ["Mg", 0.3442, 0.0083, 0.9461], ["Zn", 0.7916, 0.8518, 0.7652], ["O", 0.4237, 0.3008, 0.8668], ["Mg", 0.1267, 0.9522, 0.7382], ["O", 0.5123, 0.137, 0.656], ["O", 0.7179, 0.0739, 0.9165], ["Zn", 0.7756, 0.6122, 0.6749], ["Zn", 0.2276, 0.7612, 0.7288], ["Zn", 0.6821, 0.1631, 0.9472], ["Zn", 0.2506, 0.6239, 0.779], ["Zn", 0.6761, 0.4162, 0.7415], ["O", 0.1702, 0.3325, 0.6106], ["Zn", 0.4385, 0.963, 0.6801], ["O", 0.5186, 0.413, 0.8093], ["O", 0.246, 0.2731, 0.6653], ["Zn", 0.586, 0.6071, 0.7256], ["O", 0.331, 0.2613, 0.9201], ["O", 0.3569, 0.1691, 0.9653], ["Zn", 0.6403, 0.7739, 0.8412], ["Zn", 0.5004, 0.8296, 0.9452], ["Zn", 0.9097, 0.3559, 0.7319], ["Mg", 0.6495, 0.661, 0.6289], ["O", 0.6489, 0.8222, 0.6096], ["O", 0.1367, 0.7916, 0.762], ["Zn", 0.4825, 0.6637, 0.8915], ["O", 0.5675, 0.0051, 0.7102], ["Mg", 0.3226, 0.9931, 0.6315], ["O", 0.0618, 0.4962, 0.8033], ["O", 0.0082, 0.5092, 0.6096], ["O", 0.3062, 0.8238, 0.655], ["O", 0.0488, 0.174, 0.8094], ["O", 0.4959, 0.4911, 0.6091], ["O", 0.9923, 0.8338, 0.7092], ["Zn", 0.996, 0.8323, 0.942], ["O", 0.0786, 0.3543, 0.7205], ["Mg", 0.6961, 0.6777, 0.9415], ["O", 0.2584, 0.4531, 0.7727], ["O", 0.9756, 0.9759, 0.7609], ["O", 0.8246, 0.1665, 0.6118], ["Zn", 0.9721, 0.4812, 0.6798], ["O", 0.9388, 0.7455, 0.8707], ["O", 0.727, 0.5576, 0.7126], ["O", 0.8871, 0.2131, 0.7612], ["O", 0.3229, 0.6631, 0.6092], ["Zn", 0.5088, 0.3286, 0.6266], ["Zn", 0.9937, 0.6166, 0.7816], ["Zn", 0.1465, 0.4709, 0.8862], ["O", 0.1214, 0.1144, 0.8771], ["Zn", 0.4571, 0.2665, 0.7821], ["Zn", 0.4725, 0.0959, 0.7286], ["Zn", 0.8032, 0.984, 0.6288], ["O", 0.8569, 0.8589, 0.9179], ["O", 0.3625, 0.0112, 0.9068], ["Zn", 0.9988, 0.3335, 0.6243], ["Mg", 0.5186, 0.8306, 0.798], ["O", 0.6653, 0.8036, 0.7154], ["Zn", 0.3362, 0.5024, 0.9462], ["O", 0.8432, 0.6746, 0.9637], ["Mg", 0.9471, 0.9238, 0.8811], ["O", 0.3156, 0.5095, 0.9075], ["Zn", 0.044, 0.6641, 0.8834], ["Zn", 0.7476, 0.1096, 0.6899], ["O", 0.3372, 0.1668, 0.6115], ["O", 0.7909, 0.3109, 0.6954], ["O", 0.5918, 0.6221, 0.868], ["Zn", 0.9301, 0.4143, 0.8361], ["Zn", 0.5914, 0.3018, 0.8674], ["Mg", 0.1243, 0.8101, 0.6808], ["O", 0.597, 0.4485, 0.6592], ["Zn", 0.1542, 0.6712, 0.9471], ["Zn", 0.1236, 0.0849, 0.7883], ["O", 0.6316, 0.1549, 0.8717], ["Zn", 0.0946, 0.2287, 0.849], ["O", 0.152, 0.8356, 0.61], ["Zn", 0.8435, 0.5156, 0.6244], ["O", 0.7363, 0.2804, 0.8095], ["Zn", 0.3352, 0.5057, 0.6248], ["Zn", 0.0548, 0.3294, 0.7848], ["O", 0.3451, 0.6964, 0.7424], ["Zn", 0.2536, 0.6011, 0.8317], ["O", 0.2479, 0.4189, 0.8547], ["O", 0.8498, 0.1643, 0.9634], ["Mg", 0.7104, 0.4462, 0.8146], ["Zn", 0.9906, 0.8404, 0.6309], ["Zn", 0.1702, 0.6818, 0.6273], ["Zn", 0.1949, 0.1766, 0.9486], ["Mg", 0.2952, 0.3409, 0.8888], ["Zn", 0.613, 0.2997, 0.6818], ["Mg", 0.4452, 0.4621, 0.842], ["O", 0.9133, 0.0909, 0.6971], ["Zn", 0.9294, 0.648, 0.724], ["O", 0.789, 0.7871, 0.6605], ["O", 0.6728, 0.3282, 0.9596], ["O", 0.1747, 0.8488, 0.9624], ["Zn", 0.0862, 0.2763, 0.6842], ["Zn", 0.6953, 0.1639, 0.7751], ["Zn", 0.831, 0.2101, 0.8885], ["O", 0.4739, 0.8109, 0.9065], ["Zn", 0.5133, 0.3532, 0.9402], ["Zn", 0.5411, 0.8585, 0.7381], ["Zn", 0.644, 0.1435, 0.6283], ["O", 0.0809, 0.6375, 0.7042], ["Zn", 0.1717, 0.1607, 0.6313], ["O", 0.172, 0.3379, 0.9625], ["O", 0.6585, 0.9544, 0.8249], ["O", 0.6642, 0.8272, 0.9608], ["Zn", 0.7458, 0.5855, 0.8818], ["O", 0.9054, 0.2251, 0.8505], ["O", 0.0211, 0.0146, 0.9609], ["O", 0.3225, 0.6675, 0.9614], ["O", 0.3176, 0.7708, 0.8059], ["O", 0.8488, 0.8878, 0.8432], ["O", 0.284, 0.944, 0.712], ["O", 0.5087, 0.5146, 0.9608], ["O", 0.4842, 0.984, 0.6095], ["O", 0.8571, 0.6342, 0.803], ["O", 0.4808, 0.6413, 0.6531], ["O", 0.9874, 0.0086, 0.6134], ["Zn", 0.0035, 0.1521, 0.7348], ["O", 0.4503, 0.2321, 0.7052], ["Mg", 0.2613, 0.4986, 0.7319], ["O", 0.1043, 0.5726, 0.8592], ["O", 0.3999, 0.4882, 0.7097], ["O", 0.6616, 0.9711, 0.6567], ["Mg", 0.0039, 0.3331, 0.9465], ["Zn", 0.6804, 0.1338, 0.8353], ["O", 0.9946, 0.4928, 0.9626], ["Mg", 0.475, 0.5404, 0.7851], ["O", 0.9923, 0.3472, 0.9077], ["O", 0.5046, 0.9969, 0.9621], ["Zn", 0.3664, 0.3133, 0.7292], ["Zn", 0.2566, 0.1204, 0.6876], ["O", 0.6812, 0.3372, 0.6109], ["Zn", 0.615, 0.7935, 0.6769], ["Zn", 0.3188, 0.9185, 0.7824], ["Mg", 0.4807, 0.8217, 0.6306], ["O", 0.8795, 0.496, 0.7507], ["O", 0.4598, 0.6388, 0.8212], ["Zn", 0.896, 0.7439, 0.8331], ["O", 0.1588, 0.9797, 0.6573], ["O", 0.0514, 0.3919, 0.6601], ["Zn", 0.8237, 0.9925, 0.9393], ["O", 0.686, 0.514, 0.9184]]}, "structure_after_r2scan": {"lattice_angstrom": [[9.567, 5.524, 0.0], [-9.567, 5.524, 0.0], [0.0, 0.0, 49.018]], "sites_fractional": [["Ga", 0.0026, 0.5008, 0.5712], ["Ga", 0.1635, 0.8325, 0.5727], ["Ga", 0.9979, 0.9994, 0.5743], ["Ga", 0.1682, 0.3305, 0.5723], ["Ga", 0.3314, 0.665, 0.5717], ["Ga", 0.3344, 0.1641, 0.5731], ["Ga", 0.4992, 0.4968, 0.5715], ["Ga", 0.6626, 0.8292, 0.572], ["Ga", 0.4961, 0.9941, 0.5721], ["Ga", 0.6694, 0.332, 0.5721], ["Ga", 0.8317, 0.6672, 0.572], ["Ga", 0.8308, 0.1642, 0.5728], ["N", 0.1667, 0.668, 0.5588], ["N", 0.3313, 0.9978, 0.5593], ["N", 0.1662, 0.1627, 0.5601], ["N", 0.3322, 0.4979, 0.559], ["N", 0.4979, 0.8299, 0.5586], ["N", 0.501, 0.33, 0.5594], ["N", 0.6649, 0.6643, 0.5587], ["N", 0.8322, 0.9985, 0.5601], ["N", 0.6651, 0.1634, 0.5595], ["N", 0.8343, 0.5003, 0.5592], ["N", 0.998, 0.8348, 0.5597], ["N", 0.9995, 0.3303, 0.5597], ["Ga", 0.167, 0.6674, 0.5193], ["Ga", 0.333, 0.9998, 0.5197], ["Ga", 0.1665, 0.1656, 0.52], ["Ga", 0.3332, 0.4999, 0.5194], ["Ga", 0.4998, 0.833, 0.5193], ["Ga", 0.5, 0.3326, 0.5196], ["Ga", 0.6665, 0.6665, 0.5193], ["Ga", 0.8336, 0.9999, 0.5199], ["Ga", 0.6665, 0.1661, 0.5196], ["Ga", 0.8333, 0.5003, 0.5194], ["Ga", 0.9999, 0.834, 0.5198], ["Ga", 0.9999, 0.3327, 0.5197], ["N", 0.0, 0.5, 0.5064], ["N", 0.1667, 0.8333, 0.5064], ["N", 0.0, 0.0, 0.5064], ["N", 0.1667, 0.3333, 0.5064], ["N", 0.3333, 0.6667, 0.5064], ["N", 0.3333, 0.1667, 0.5064], ["N", 0.5, 0.5, 0.5064], ["N", 0.6667, 0.8333, 0.5064], ["N", 0.5, 0.0, 0.5064], ["N", 0.6667, 0.3333, 0.5064], ["N", 0.8333, 0.6667, 0.5064], ["N", 0.8333, 0.1667, 0.5064], ["Ga", 0.0, 0.5, 0.4664], ["Ga", 0.1667, 0.8333, 0.4664], ["Ga", 0.0, 0.0, 0.4664], ["Ga", 0.1667, 0.3333, 0.4664], ["Ga", 0.3333, 0.6667, 0.4664], ["Ga", 0.3333, 0.1667, 0.4664], ["Ga", 0.5, 0.5, 0.4664], ["Ga", 0.6667, 0.8333, 0.4664], ["Ga", 0.5, 0.0, 0.4664], ["Ga", 0.6667, 0.3333, 0.4664], ["Ga", 0.8333, 0.6667, 0.4664], ["Ga", 0.8333, 0.1667, 0.4664], ["N", 0.1667, 0.6667, 0.4534], ["N", 0.3333, 1.0, 0.4534], ["N", 0.1667, 0.1667, 0.4534], ["N", 0.3333, 0.5, 0.4534], ["N", 0.5, 0.8333, 0.4534], ["N", 0.5, 0.3333, 0.4534], ["N", 0.6667, 0.6667, 0.4534], ["N", 0.8333, 1.0, 0.4534], ["N", 0.6667, 0.1667, 0.4534], ["N", 0.8333, 0.5, 0.4534], ["N", 0.0, 0.8333, 0.4534], ["N", 1.0, 0.3333, 0.4534], ["Ga", 0.1667, 0.6667, 0.4134], ["Ga", 0.3333, 1.0, 0.4134], ["Ga", 0.1667, 0.1667, 0.4134], ["Ga", 0.3333, 0.5, 0.4134], ["Ga", 0.5, 0.8333, 0.4134], ["Ga", 0.5, 0.3333, 0.4134], ["Ga", 0.6667, 0.6667, 0.4134], ["Ga", 0.8333, 1.0, 0.4134], ["Ga", 0.6667, 0.1667, 0.4134], ["Ga", 0.8333, 0.5, 0.4134], ["Ga", 0.0, 0.8333, 0.4134], ["Ga", 1.0, 0.3333, 0.4134], ["N", 0.0, 0.5, 0.4004], ["N", 0.1667, 0.8333, 0.4004], ["N", 0.0, 0.0, 0.4004], ["N", 0.1667, 0.3333, 0.4004], ["N", 0.3333, 0.6667, 0.4004], ["N", 0.3333, 0.1667, 0.4004], ["N", 0.5, 0.5, 0.4004], ["N", 0.6667, 0.8333, 0.4004], ["N", 0.5, 0.0, 0.4004], ["N", 0.6667, 0.3333, 0.4004], ["N", 0.8333, 0.6667, 0.4004], ["N", 0.8333, 0.1667, 0.4004], ["Ga", 0.0, 0.5, 0.3605], ["Ga", 0.1667, 0.8333, 0.3605], ["Ga", 0.0, 0.0, 0.3605], ["Ga", 0.1667, 0.3333, 0.3605], ["Ga", 0.3333, 0.6667, 0.3605], ["Ga", 0.3333, 0.1667, 0.3605], ["Ga", 0.5, 0.5, 0.3605], ["Ga", 0.6667, 0.8333, 0.3605], ["Ga", 0.5, 0.0, 0.3605], ["Ga", 0.6667, 0.3333, 0.3605], ["Ga", 0.8333, 0.6667, 0.3605], ["Ga", 0.8333, 0.1667, 0.3605], ["N", 0.1667, 0.6667, 0.3474], ["N", 0.3333, 1.0, 0.3474], ["N", 0.1667, 0.1667, 0.3474], ["N", 0.3333, 0.5, 0.3474], ["N", 0.5, 0.8333, 0.3474], ["N", 0.5, 0.3333, 0.3474], ["N", 0.6667, 0.6667, 0.3474], ["N", 0.8333, 1.0, 0.3474], ["N", 0.6667, 0.1667, 0.3474], ["N", 0.8333, 0.5, 0.3474], ["N", 0.0, 0.8333, 0.3474], ["N", 1.0, 0.3333, 0.3474], ["H", 0.3333, 1.0, 0.3266], ["H", 0.1667, 0.1667, 0.3266], ["H", 0.3333, 0.5, 0.3266], ["H", 0.5, 0.8333, 0.3266], ["H", 0.6667, 0.6667, 0.3266], ["H", 0.6667, 0.1667, 0.3266], ["H", 0.8333, 0.5, 0.3266], ["H", 0.0, 0.8333, 0.3266], ["H", 1.0, 0.3333, 0.3266], ["Ga", 0.998, 0.4994, 0.0008], ["Ga", 0.168, 0.8381, 1.0], ["Ga", 0.0044, 0.0037, 0.9984], ["Ga", 0.1681, 0.3359, 0.0009], ["Ga", 0.3313, 0.6678, 0.0002], ["Ga", 0.3386, 0.1706, 0.0014], ["Ga", 0.5027, 0.5041, 0.9994], ["Ga", 0.6676, 0.8333, 0.9991], ["Ga", 0.5018, 0.0013, 0.0008], ["Ga", 0.6687, 0.3342, 0.9986], ["Ga", 0.836, 0.6693, 0.0012], ["Ga", 0.8373, 0.1658, 0.0009], ["N", 0.1656, 0.669, 0.0129], ["N", 0.3358, 0.0015, 0.0136], ["N", 0.1691, 0.1692, 0.0131], ["N", 0.3354, 0.503, 0.0129], ["N", 0.5009, 0.8334, 0.0127], ["N", 0.5056, 0.3389, 0.0129], ["N", 0.6679, 0.669, 0.0131], ["N", 0.8355, 0.9979, 0.0126], ["N", 0.6696, 0.1684, 0.0128], ["N", 0.8322, 0.4998, 0.0133], ["N", 0.0028, 0.838, 0.0131], ["N", 0.0015, 0.3345, 0.0138], ["Ga", 0.1665, 0.6672, 0.0528], ["Ga", 0.3335, 0.9998, 0.0532], ["Ga", 0.1664, 0.1665, 0.0528], ["Ga", 0.3339, 0.5004, 0.0528], ["Ga", 0.5004, 0.8333, 0.0527], ["Ga", 0.5015, 0.3347, 0.0527], ["Ga", 0.6666, 0.667, 0.0528], ["Ga", 0.8338, 0.9991, 0.0526], ["Ga", 0.6671, 0.1674, 0.0527], ["Ga", 0.8327, 0.4995, 0.0529], ["Ga", 0.0006, 0.8345, 0.0528], ["Ga", 0.0003, 0.3335, 0.0533], ["N", 0.0, 0.5, 0.066], ["N", 0.1667, 0.8333, 0.066], ["N", 0.0, 0.0, 0.066], ["N", 0.1667, 0.3333, 0.066], ["N", 0.3333, 0.6667, 0.066], ["N", 0.3333, 0.1667, 0.066], ["N", 0.5, 0.5, 0.066], ["N", 0.6667, 0.8333, 0.066], ["N", 0.5, 0.0, 0.066], ["N", 0.6667, 0.3333, 0.066], ["N", 0.8333, 0.6667, 0.066], ["N", 0.8333, 0.1667, 0.066], ["Ga", 0.0, 0.5, 0.106], ["Ga", 0.1667, 0.8333, 0.106], ["Ga", 0.0, 0.0, 0.106], ["Ga", 0.1667, 0.3333, 0.106], ["Ga", 0.3333, 0.6667, 0.106], ["Ga", 0.3333, 0.1667, 0.106], ["Ga", 0.5, 0.5, 0.106], ["Ga", 0.6667, 0.8333, 0.106], ["Ga", 0.5, 0.0, 0.106], ["Ga", 0.6667, 0.3333, 0.106], ["Ga", 0.8333, 0.6667, 0.106], ["Ga", 0.8333, 0.1667, 0.106], ["N", 0.1667, 0.6667, 0.119], ["N", 0.3333, 1.0, 0.119], ["N", 0.1667, 0.1667, 0.119], ["N", 0.3333, 0.5, 0.119], ["N", 0.5, 0.8333, 0.119], ["N", 0.5, 0.3333, 0.119], ["N", 0.6667, 0.6667, 0.119], ["N", 0.8333, 1.0, 0.119], ["N", 0.6667, 0.1667, 0.119], ["N", 0.8333, 0.5, 0.119], ["N", 0.0, 0.8333, 0.119], ["N", 1.0, 0.3333, 0.119], ["Ga", 0.1667, 0.6667, 0.159], ["Ga", 0.3333, 1.0, 0.159], ["Ga", 0.1667, 0.1667, 0.159], ["Ga", 0.3333, 0.5, 0.159], ["Ga", 0.5, 0.8333, 0.159], ["Ga", 0.5, 0.3333, 0.159], ["Ga", 0.6667, 0.6667, 0.159], ["Ga", 0.8333, 1.0, 0.159], ["Ga", 0.6667, 0.1667, 0.159], ["Ga", 0.8333, 0.5, 0.159], ["Ga", 0.0, 0.8333, 0.159], ["Ga", 1.0, 0.3333, 0.159], ["N", 0.0, 0.5, 0.172], ["N", 0.1667, 0.8333, 0.172], ["N", 0.0, 0.0, 0.172], ["N", 0.1667, 0.3333, 0.172], ["N", 0.3333, 0.6667, 0.172], ["N", 0.3333, 0.1667, 0.172], ["N", 0.5, 0.5, 0.172], ["N", 0.6667, 0.8333, 0.172], ["N", 0.5, 0.0, 0.172], ["N", 0.6667, 0.3333, 0.172], ["N", 0.8333, 0.6667, 0.172], ["N", 0.8333, 0.1667, 0.172], ["Ga", 0.0, 0.5, 0.2119], ["Ga", 0.1667, 0.8333, 0.2119], ["Ga", 0.0, 0.0, 0.2119], ["Ga", 0.1667, 0.3333, 0.2119], ["Ga", 0.3333, 0.6667, 0.2119], ["Ga", 0.3333, 0.1667, 0.2119], ["Ga", 0.5, 0.5, 0.2119], ["Ga", 0.6667, 0.8333, 0.2119], ["Ga", 0.5, 0.0, 0.2119], ["Ga", 0.6667, 0.3333, 0.2119], ["Ga", 0.8333, 0.6667, 0.2119], ["Ga", 0.8333, 0.1667, 0.2119], ["N", 0.1667, 0.6667, 0.225], ["N", 0.3333, 1.0, 0.225], ["N", 0.1667, 0.1667, 0.225], ["N", 0.3333, 0.5, 0.225], ["N", 0.5, 0.8333, 0.225], ["N", 0.5, 0.3333, 0.225], ["N", 0.6667, 0.6667, 0.225], ["N", 0.8333, 1.0, 0.225], ["N", 0.6667, 0.1667, 0.225], ["N", 0.8333, 0.5, 0.225], ["N", 0.0, 0.8333, 0.225], ["N", 1.0, 0.3333, 0.225], ["H", 0.3333, 1.0, 0.2458], ["H", 0.1667, 0.1667, 0.2458], ["H", 0.3333, 0.5, 0.2458], ["H", 0.5, 0.8333, 0.2458], ["H", 0.6667, 0.6667, 0.2458], ["H", 0.6667, 0.1667, 0.2458], ["H", 0.8333, 0.5, 0.2458], ["H", 0.0, 0.8333, 0.2458], ["H", 1.0, 0.3333, 0.2458], ["Zn", 0.8372, 0.5148, 0.9422], ["O", 0.202, 0.1472, 0.7244], ["Zn", 0.5264, 0.023, 0.8976], ["Zn", 0.2851, 0.1397, 0.8905], ["O", 0.287, 0.0561, 0.7777], ["O", 0.7006, 0.4732, 0.8512], ["O", 0.6206, 0.7459, 0.7682], ["O", 0.5396, 0.4442, 0.7518], ["Zn", 0.4394, 0.4554, 0.6715], ["O", 0.0176, 0.664, 0.9217], ["O", 0.9582, 0.6226, 0.6559], ["O", 0.5954, 0.2223, 0.7568], ["O", 0.5322, 0.956, 0.7725], ["Zn", 0.8945, 0.8977, 0.6946], ["Zn", 0.8764, 0.0321, 0.8267], ["O", 0.8252, 0.6678, 0.6098], ["Mg", 0.3436, 0.0125, 0.9463], ["Zn", 0.805, 0.8523, 0.7611], ["O", 0.4131, 0.3003, 0.8657], ["Mg", 0.1493, 0.9513, 0.7385], ["O", 0.5201, 0.1322, 0.6559], ["O", 0.7165, 0.0709, 0.9163], ["Zn", 0.7903, 0.6102, 0.6736], ["Zn", 0.239, 0.7498, 0.7283], ["Zn", 0.6815, 0.1621, 0.9473], ["Zn", 0.2659, 0.6064, 0.7785], ["Zn", 0.6925, 0.4097, 0.7409], ["O", 0.1731, 0.3268, 0.6103], ["Zn", 0.4529, 0.9607, 0.6802], ["O", 0.5104, 0.3802, 0.8055], ["O", 0.2608, 0.274, 0.6641], ["Zn", 0.6052, 0.6035, 0.724], ["O", 0.3275, 0.2951, 0.92], ["O", 0.3509, 0.1742, 0.9642], ["Zn", 0.6455, 0.7543, 0.8422], ["Zn", 0.495, 0.8321, 0.9462], ["Zn", 0.9208, 0.3455, 0.7311], ["Mg", 0.6542, 0.6582, 0.6283], ["O", 0.6526, 0.8198, 0.6093], ["O", 0.1495, 0.7745, 0.7622], ["Zn", 0.4705, 0.703, 0.8921], ["O", 0.5814, 0.9953, 0.7107], ["Mg", 0.3288, 0.9898, 0.6315], ["O", 0.0759, 0.4783, 0.8005], ["O", 0.0098, 0.5035, 0.6091], ["O", 0.315, 0.8225, 0.655], ["O", 0.0609, 0.1609, 0.8103], ["O", 0.4968, 0.4886, 0.6091], ["O", 0.0105, 0.8322, 0.7094], ["Zn", 0.9923, 0.8283, 0.9419], ["O", 0.0904, 0.3476, 0.7195], ["Mg", 0.6901, 0.6742, 0.9421], ["O", 0.274, 0.4364, 0.7708], ["O", 0.9903, 0.9748, 0.759], ["O", 0.8287, 0.1642, 0.6117], ["Zn", 0.9854, 0.4779, 0.6791], ["O", 0.9245, 0.7174, 0.873], ["O", 0.7445, 0.5512, 0.7109], ["O", 0.8963, 0.202, 0.7604], ["O", 0.3238, 0.659, 0.6095], ["Zn", 0.5126, 0.3272, 0.6262], ["Zn", 0.0036, 0.6031, 0.7808], ["Zn", 0.1401, 0.4506, 0.8853], ["O", 0.1043, 0.0848, 0.8757], ["Zn", 0.4555, 0.2374, 0.7795], ["Zn", 0.4857, 0.0885, 0.7281], ["Zn", 0.8086, 0.981, 0.6284], ["O", 0.849, 0.8487, 0.9181], ["O", 0.3857, 0.0664, 0.9089], ["Zn", 0.0033, 0.3303, 0.6242], ["Mg", 0.5344, 0.8134, 0.7984], ["O", 0.6882, 0.8009, 0.714], ["Zn", 0.3313, 0.4993, 0.9455], ["O", 0.8398, 0.6734, 0.964], ["Mg", 0.9402, 0.9001, 0.8811], ["O", 0.309, 0.5346, 0.9077], ["Zn", 0.0214, 0.6251, 0.8846], ["Zn", 0.7598, 0.1026, 0.6897], ["O", 0.3425, 0.1634, 0.6113], ["O", 0.8048, 0.3048, 0.6939], ["O", 0.5563, 0.6159, 0.8744], ["Zn", 0.9408, 0.3779, 0.8308], ["Zn", 0.5777, 0.2916, 0.8662], ["Mg", 0.1434, 0.8115, 0.6809], ["O", 0.6096, 0.4474, 0.6582], ["Zn", 0.1528, 0.6684, 0.9471], ["Zn", 0.1309, 0.0707, 0.7884], ["O", 0.6393, 0.1627, 0.8702], ["Zn", 0.1168, 0.2244, 0.8507], ["O", 0.155, 0.8325, 0.6103], ["Zn", 0.8466, 0.5112, 0.6239], ["O", 0.7528, 0.2743, 0.8111], ["Zn", 0.3343, 0.5008, 0.6253], ["Zn", 0.071, 0.3101, 0.7828], ["O", 0.3564, 0.6858, 0.7423], ["Zn", 0.2326, 0.5768, 0.8317], ["O", 0.256, 0.4268, 0.8529], ["O", 0.8476, 0.163, 0.9633], ["Mg", 0.7061, 0.4281, 0.8128], ["Zn", 0.9927, 0.8356, 0.6316], ["Zn", 0.169, 0.6762, 0.6281], ["Zn", 0.1902, 0.1834, 0.9473], ["Mg", 0.3796, 0.4237, 0.8894], ["Zn", 0.6263, 0.2979, 0.6809], ["Mg", 0.4583, 0.4513, 0.838], ["O", 0.93, 0.0884, 0.6951], ["Zn", 0.944, 0.6439, 0.7231], ["O", 0.8055, 0.786, 0.6591], ["O", 0.6714, 0.3268, 0.96], ["O", 0.1736, 0.8496, 0.9618], ["Zn", 0.1007, 0.2768, 0.6827], ["Zn", 0.7069, 0.1509, 0.7752], ["Zn", 0.8331, 0.201, 0.8878], ["O", 0.4436, 0.8329, 0.9087], ["Zn", 0.5065, 0.3491, 0.9411], ["Zn", 0.5547, 0.848, 0.7385], ["Zn", 0.6488, 0.1404, 0.6278], ["O", 0.095, 0.6344, 0.7029], ["Zn", 0.1775, 0.1568, 0.6309], ["O", 0.1663, 0.3399, 0.9628], ["O", 0.6692, 0.9436, 0.8254], ["O", 0.6595, 0.8271, 0.9607], ["Zn", 0.7247, 0.5826, 0.884], ["O", 0.9132, 0.205, 0.8509], ["O", 0.0194, 0.0156, 0.9601], ["O", 0.3206, 0.6678, 0.9618], ["O", 0.3291, 0.7437, 0.8073], ["O", 0.8463, 0.86, 0.8436], ["O", 0.3, 0.9361, 0.7125], ["O", 0.5048, 0.5161, 0.9613], ["O", 0.4881, 0.9801, 0.6093], ["O", 0.8652, 0.6104, 0.8028], ["O", 0.4909, 0.6418, 0.653], ["O", 0.9919, 0.005, 0.6134], ["Zn", 0.0212, 0.1456, 0.7331], ["O", 0.4648, 0.2251, 0.7046], ["Mg", 0.2742, 0.4905, 0.7305], ["O", 0.0723, 0.5365, 0.8575], ["O", 0.4155, 0.4858, 0.7087], ["O", 0.6691, 0.967, 0.6566], ["Mg", 0.9992, 0.3334, 0.9464], ["Zn", 0.686, 0.1164, 0.8357], ["O", 0.9917, 0.4912, 0.9632], ["Mg", 0.4933, 0.5278, 0.7825], ["O", 0.9831, 0.3465, 0.9079], ["O", 0.5029, 0.0013, 0.9626], ["Zn", 0.3857, 0.3124, 0.728], ["Zn", 0.2705, 0.1213, 0.6868], ["O", 0.6835, 0.3337, 0.6104], ["Zn", 0.6291, 0.793, 0.6765], ["Zn", 0.33, 0.896, 0.7818], ["Mg", 0.4834, 0.8167, 0.6307], ["O", 0.8933, 0.4876, 0.7492], ["O", 0.5032, 0.6281, 0.8177], ["Zn", 0.883, 0.7004, 0.8352], ["O", 0.1693, 0.9795, 0.6576], ["O", 0.0767, 0.4015, 0.6587], ["Zn", 0.8221, 0.9895, 0.9391], ["O", 0.6751, 0.5077, 0.9199]]}, "definitions": "The barrier for holes is the channel's valence edge less the insulator's, and that for electrons is the insulator's conduction edge less the channel's. By our own rule, the glass's valence edge passes over one filled level for every 20 anions, which in oxides usually puts it 0.2 to 0.7 eV under the highest, and with nitrogen can put it further. Its conduction edge passes over up to as many empty levels that are spread over fewer than ten atoms.", "run_times": ["r²SCAN and HSE06 on the channel's crystal (4 atoms): 11 s on 16 vCPUs (Intel Xeon).", "melt, quench and vibrations of the glass with PET-MAD, 6 runs (140 atoms): 1,102 to 3,442 s each on 4 vCPUs (AMD EPYC, Intel Xeon).", "r²SCAN relaxation of the glass in the DFT code, 6 runs (140 atoms): 348 to 850 s each on 16 vCPUs (Intel Xeon).", "levels of the glass in the DFT code, once with HSE06 and twice with dielectric-dependent PBE0, 6 runs (140 atoms): 818 to 3,682 s each on 16 vCPUs (Intel Xeon).", "melt and quench of the insulator on the channel with PET-MAD, 10 runs (327 atoms): 1,669 to 2,288 s each on 16 vCPUs (AMD EPYC).", "r²SCAN relaxation of the stack in the DFT code, 10 runs (417 atoms): 431 to 1,272 s each on 16 vCPUs (Intel Xeon)."]}